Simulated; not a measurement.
{"formula": "NaAgPbBr4", "space_group": "Imma", "property": "lattice thermal conductivity", "of": {"temperature_K": 600}, "method": {"name": "the phonons' Boltzmann equation with three-phonon, four-phonon and isotope scattering, and wave-like tunnelling between branches, on forces from r²SCAN+rVV10", "program": "The DFT code, phono3py 4.13 and FourPhonon 1.3, with our own scripts for the force constants", "known_error": "In our tests near 300 K, some in PBEsol, crystals that were too anharmonic for this method or had imaginary modes came out at 0.3 to 4 times the measured value."}, "notes": ["The crystal is taken as perfectly ordered, and any mixing of its elements on one kind of site, as in a solid solution, would usually lower the conductivity, and greatly if their masses differ widely.", "An element's sites are numbered in the order in which the structure lists them.", "Wavevectors q are in the reciprocal axes of the conventional cell.", "The vibrations are calculated without spin–orbit coupling, which can shift them with such heavy atoms.", "The remaining notes are on the crystal's structure and ground state.", "r²SCAN+rVV10 puts Cu's and Ag's filled d levels too high, so such a compound's gap is typically 1 to 2 eV too narrow, and can close.", "With spin–orbit coupling a gap in r²SCAN+rVV10 is usually too narrow, so it needn't be nearer the real one than the gap without."], "caution": "Some of these results are doubtful; see the notes after them.", "structure": {"cell": {"a": 8.383, "b": 8.813, "c": 11.844}, "sites": [["Na", "4c", 0.25, 0.25, 0.25], ["Ag", "4e", 0, 0.25, 0.6526], ["Pb", "4a", 0, 0, 0], ["Br", "8h", 0, 0.0207, 0.2532], ["Br", "8i", 0.2496, 0.25, -0.0004]], "relaxed_in": "r²SCAN+rVV10", "starting_structure": "a calculated one from the Alexandria database"}, "values": {"conductivity_W_per_m_K": null}, "ground_state": {"method": "r²SCAN+rVV10", "program": "dft", "energy_above_hull_meV_per_atom": 42, "magnetic_order": "none"}, "notes_on_the_results": {"notes": ["The conductivity isn't settled, since in displacements as large as thermal motion's at 600 K the cubic forces are 49.0% of the harmonic ones, and we trust force constants of the lattice at rest only up to 30%. The fitted force constants give no imaginary phonon.", "Its phonons' widths are on average 34.5% of their frequencies, counting none as over 100%, where we trust this perturbation theory only up to 8%. Without four-phonon scattering, whose calculated rates are unsure once they are so high, the mean width would be 17.0%. The solution itself came to 0.26 W/(m K), as a mean over directions. That and the figures below may be far off, and count as no values. In our tests, crystals that were too anharmonic mostly came out at 0.4 to 0.9 times their measured conductivities, but CuI at 4 times. The force constants were fitted to the forces in 100 randomly displaced supercells, with Born charges found by perturbation theory with r²SCAN.", "By direction, the solution came to 0.25 W/(m K) along a, 0.31 along b and 0.23 along c.", "The heat capacity is 1.32 MJ/(m³ K). In displacements as large as classical thermal motion's, the cubic forces are 49% of the harmonic ones. The strongest bonds set that figure, which says little of a loosely held atom. Over all the modes, most of which carry little heat, the phonons' widths are on average 34.5% of their frequencies, and would be 17.0% without four-phonon scattering. Four-phonon collisions make 54% of the scattering of those that carry the heat.", "Half of the heat is carried by phonons below 20 cm⁻¹, and nine tenths below 92, in a spectrum that reaches 195. Half is carried by free paths of over 0.71 nm, in modes that hold 2.2% of the heat capacity. Half is carried by phonons that are faster than 0.88 km/s, and half by those that live longer than 0.92 ps. These medians follow whichever modes still carry the heat, so more scattering can raise them.", "By frequency, in steps of 20 cm⁻¹ from zero, the shares of the heat are 50, 17, 11, 6, 8, 2 and 2%, with 4% above 140. By branch, counted from the lowest at each wavevector, the first 6 carry 15, 22, 12, 6, 3 and 2%, and the other 36 together 39%.", "These are the 8 modes with the largest shares of the heat on this mesh of 630 wavevectors, each with its number of equivalent wavevectors, its frequency, speed and lifetime, and their joint share: branch 3 at q = (0, 0, 1/5), ×2, 12 cm⁻¹, 2.1 km/s, 6.3 ps, 2.7%; branch 4 at q = (1/9, 1/7, 0), ×4, 18 cm⁻¹, 2.4 km/s, 3.0 ps, 2.6%; branch 3 at q = (1/9, 0, 0), ×2, 11 cm⁻¹, 2.3 km/s, 6.9 ps, 2.5%; branch 2 at q = (1/9, 0, 0), ×2, 4 cm⁻¹, 0.96 km/s, 28 ps, 1.8%; branch 2 at q = (0, 0, 1/5), ×2, 6 cm⁻¹, 1.0 km/s, 16 ps, 1.7%; branch 2 at q = (1/9, 1/7, 0), ×4, 7 cm⁻¹, 0.99 km/s, 11 ps, 1.6%; branch 2 at q = (1/9, 0, 1/5), ×4, 7 cm⁻¹, 0.94 km/s, 11 ps, 1.5%; branch 3 at q = (1/9, 0, 1/5), ×4, 16 cm⁻¹, 2.1 km/s, 2.3 ps, 1.5%. The modes nearest Γ also stand for the longer waves that the mesh misses, so their shares, and those of the lowest frequencies, depend on the mesh. The four-phonon rates are sampled at random, so the lifetime and share of a mode that is scattered mostly that way can be far off.", "It would be 35% higher without four-phonon scattering, the same with one isotope of each element, and the same by relaxation times, which treat every collision as resisting the flow. Tunnelling between modes gives 76% of it, or 0.20 W/(m K), which is left out of the shares of the heat above. Our own correction for the longest sound waves, which phono3py's mesh samples poorly, gives 3% of the conductivity. In grains of 100 nm, whose walls scatter every phonon, it is 0.26 W/(m K), or 100% as much. That includes 0.20 W/(m K) of tunnelling, which was calculated again with the walls' scattering added to the modes' widths. Of the heat in those grains, tunnelling aside, half is carried below 21 cm⁻¹ and nine tenths below 92, and the lowest three branches carry 47%. With tunnelling, the conductivity within such a grain is 0.25 W/(m K) along a, 0.31 along b and 0.22 along c. Tunnelling isn't calculated again for the mean values without four-phonon scattering and with one isotope of each element, but is held at 0.20 W/(m K).", "By the fitted force constants, the lowest optical mode at Γ is 16 cm⁻¹, with 52% of its kinetic energy on Pb and 45% on Br (35% on Br2); and the lowest mode of the waves that double the cell, at q = (1/2, 0, 1/2), is 11 cm⁻¹, with 51% of its kinetic energy on Pb and 47% on Br (24% on Br2 and 23% on Br1). Under 40 cm⁻¹ the fit can be off by tens of cm⁻¹, and can hide a weak instability. A mode can be low because its atoms are heavy, so these shares needn't show which atom is held most loosely.", "At 600 K its phonons are strongly damped. Heat then also shifts their frequencies, which is left out, and can change the value by a third or more.", "A separate calculation of its harmonic spectrum, by frozen waves, found no imaginary mode at its own wavevectors."]}, "run_times": {"this_property": ["Drawing of randomly displaced supercells: 1 s on 4 vCPUs (AMD EPYC).", "r²SCAN+rVV10 single point, 96 runs: from 6 s (42 atoms, 4 k-points) to 35 s (70 atoms, 4 k-points) on 16 vCPUs (Intel Xeon), summing to 24 min.", "r²SCAN+rVV10 single point, 8 runs (42 atoms, 2 k-points): 20 to 34 s each on 4 vCPUs (Intel Xeon), summing to 3.5 min.", "r²SCAN DFPT permittivity and Born charges with their ground state (14 atoms, 3×3×3 k-mesh, further k-points of its own for the field's response): 25 s on 16 vCPUs (Intel Xeon).", "phono3py and FourPhonon, phonon Boltzmann transport with three-phonon scattering and randomly sampled four-phonon processes, after a fit of force constants to given forces (14 atoms, 630 three-phonon q-points): 3.6 min on 16 vCPUs (AMD EPYC).", "Together these used 7.8 vCPU-hours."]}}